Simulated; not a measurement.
{"formula": "Fe2P2O7", "space_group": "P-1", "property": "lattice thermal conductivity", "of": {"temperature_K": 300}, "method": {"name": "harmonic phonons by finite displacements in r²SCAN+U", "program": "Our DFT code for the forces and phonopy 4.13 for the interpolation, with our own scripts for the force constants and sums", "known_error": "In our tests of r²SCAN, 11 of 136 crystals with a measured structure had an imaginary mode, and in 7 crystals whose lowest mode was at 20i to 73i cm⁻¹, VASP's lay within 9 cm⁻¹ of it."}, "notes": ["Wavevectors q are in the reciprocal axes of the conventional cell.", "The remaining notes are on the crystal's structure and ground state.", "In our tests on oxides, the gap in r²SCAN with a U missed measured ones by 0.5 eV on average, and was about as often too wide as too narrow.", "r²SCAN+U can choose the wrong magnetic order, or give one to a crystal that really has none."], "structure": {"cell": {"a": 4.503, "b": 5.253, "c": 5.525, "alpha": 103.7, "beta": 97.93, "gamma": 99.09}, "sites": [["Fe", "2i", 0.4826, 0.318, 0.6991], ["P", "2i", 0.0914, 0.784, 0.7868], ["O", "1a", 0, 0, 0], ["O", "2i", 0.2126, 0.3812, 0.3698], ["O", "2i", 0.2757, 0.9351, 0.6355], ["O", "2i", 0.2786, 0.6223, 0.9195]], "relaxed_in": "r²SCAN+U (U = 2.5 eV on Fe)", "starting_structure": "a measured one from the Crystallography Open Database"}, "values": {"conductivity_W_per_m_K": null}, "ground_state": {"method": "r²SCAN+U", "program": "our DFT code", "energy_above_hull_meV_per_atom": 0, "magnetic_order": "antiferromagnetic"}, "notes_on_the_results": {"notes": ["No conductivity was calculated, since the Boltzmann equation needs every phonon to be real.", "There are imaginary modes at 4 of the 8 wavevectors that were calculated. The lowest calculated mode is 45i cm⁻¹ at q = (1/2, 1/2, 0). It has 69% of its kinetic energy on O and 24% on Fe. O moves furthest. So the crystal would distort at 0 K, unless zero-point motion prevents it. Heat can make such a structure stable, which harmonic phonons can't show. The interpolation between the waves goes down to 60i cm⁻¹, which may be its own error."]}, "run_times": {"this_property": ["Our DFT code, r²SCAN+U single point, 163 runs (spin-polarised): from 13 s (22 atoms, 72 k-points) to 92 s (44 atoms, 36 k-points) on 16 vCPUs, summing to 1.7 h.", "Our DFT code, PBEsol+U single point, 4 runs (22 atoms, spin-polarised): from 14 s (24 k-points, light settings) to 23 s (40 k-points) on 4 vCPUs (AMD EPYC), summing to 72 s.", "Our DFT code, PBEsol+U single point (22 atoms, 180 k-points, spin-polarised): 23 s on 16 vCPUs (AMD EPYC).", "Our DFT code, PBEsol+U search for the lowest filling of the orbitals, 2 runs (22 atoms, 16 k-points, spin-polarised, light settings): 15 to 52 s each on 4 vCPUs (AMD EPYC).", "Our DFT code, PBEsol+U relaxation (22 atoms, 40 k-points, spin-polarised, 6 steps): 13 s on 16 vCPUs (AMD EPYC).", "Our DFT code, PBEsol+U single point with band energies, 2 runs (22 atoms, 180 k-points, spin-polarised): 20 s (bands at 37 k-points) and 34 s (bands at 147 k-points) on 16 vCPUs (AMD EPYC).", "Our DFT code, PBEsol+U DFPT permittivity and Born charges with their ground state (22 atoms, 40 k-points, spin-polarised): 3.8 min on 16 vCPUs (AMD EPYC).", "phonopy, phonon spectrum and thermal properties from given force constants (11 atoms): 7 s on 4 vCPUs (AMD EPYC).", "phonopy, phonon density of states from given force constants (11 atoms): 4 s on 4 vCPUs (AMD EPYC).", "Together these used 29 vCPU-hours."]}}